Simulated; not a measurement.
{"material": "CaZrO₃/SrZrO₃ on SrZrO₃(001)", "family": "junctions of perovskite oxides", "design": {"substrate": "SrZrO3", "face": "001", "first": "CaZrO3", "second": "SrZrO3"}, "junction": "CaZrO₃/SrZrO₃ on SrZrO₃(001)", "structure": "perovskite", "substrate": "SrZrO₃", "face": "(001)", "method": {"program": "dft", "version": "0.2.0 for most permittivities and relaxations of superlattices", "settings": "PAW at 520 eV. Each layer is relaxed in r²SCAN as a strained bulk crystal. Its band edges are those of a dielectric-dependent hybrid, which is PBE0 with its share of exact exchange set once to the inverse of the layer's electronic permittivity in r²SCAN. r²SCAN adds the shifts from a finer k-mesh and from spin–orbit coupling. The potentials at the atoms of an r²SCAN superlattice line up the two layers, whose middles are held while the interfaces relax, and the barriers are the mean of its two interfaces'."}, "check_against_measurements": {"summary": "The barrier for holes was compared with five measured junctions (Schafranek et al., 2011; Treske et al., 2015; Baniecki et al., 2017; Kim et al., 2019; Hoffmann et al., 2026), which are too few for a verdict. Two of the five are photoemission values that their authors think 0.3 and 0.4 eV too small, and two more junctions were left out since laboratories disagree. Its mean error was 0.58 eV in a value, more than the measured values' mean size of 0.34 eV, and 0.43 eV in a change between two junctions, which beats predicting no change (0.73 eV) only through one of the five. Two barriers calculated as 1.1 eV were measured as 0.16 and 0.30 eV, and one calculated as −0.54 eV as 0.15 eV. HSE06, which hadn't been chosen beforehand, did better on the same five, with 0.37 eV in a value and 0.16 eV in a change. The barrier for electrons did worse than predicting no change, with a mean error of 1.2 eV on six junctions, whose values were derived from valence offsets and gaps, or from tunnelling fits that their authors call underestimates (Kim et al., 2017 and 2019; Cho et al., 2021). Alloys and the gaps are unchecked.", "properties": {"barrier for holes": {"bar": "missed, with too few cases, an error in a change of 0.43 eV, against a bar of 0.35 and 0.73 for predicting no change, and an error in a value of 0.58 eV, against a bar of 0.17", "least_change_taken_as_resolved": "0.75 eV"}}, "failed": {"barrier for electrons": "an error in a change of 0.83 eV, against a bar of 0.13 and 0.27 for predicting no change"}}, "warnings": "An alloy is one small ordered cell, the interfaces are undoped, and the atoms don't vibrate. Whether a layer could be grown, or would relax its strain, separate or take another structure, is untested. Each bulk layer keeps a centre of inversion, so a ferroelectric is calculated unpolarised. The superlattice's free planes can polarise. In five junctions with a titanate, barring their moves in the plane changed the r²SCAN line-up by up to 0.05 eV. Relaxed in the DFT code's r²SCAN, eleven alloys' lattice constants lay from 0.1% below to 0.8% above the interpolated ones, so an alloy's strains can be out by that much. Two B cations in equal amounts are in rock-salt order, whose gap may be far from a random alloy's. The layers share an AO plane at one interface and a BO₂ plane at the other, and the barriers are the mean of the two. Those planes leave no charge even where the cations' valences differ, so any electron gas is left out.", "definitions": "The barrier for electrons is the second layer's conduction edge less the first's, and that for holes is the first's valence edge less the second's. Of the four methods, the last is the result, and the only one that the check against measurements speaks of. The substrate only sets the lattice in the plane. Strain is positive under tension, against a lattice that in an alloy is interpolated linearly between calculated ones.", "barriers_from_the_first_layer_into_the_second_eV": {"r²SCAN": {"electrons": -0.12, "holes": 0.069}, "HSE06": {"electrons": -0.16, "holes": 0.069}, "dielectric-dependent hybrid": {"electrons": -0.152, "holes": 0.093}, "that hybrid with spin–orbit coupling": {"electrons": -0.154, "holes": 0.097}}, "calculated_alignment": "between straddling and staggered, as one barrier is under 0.1 eV", "layers": [{"material": "CaZrO₃", "is_an_ordered_model_of_an_alloy": false, "strains_along_the_cell_vectors_in_the_plane_percent": [2.49, 2.49], "principal_strains_in_the_plane_percent": [2.49, 2.49], "strain_along_the_growth_percent": -1.39, "mean_bonds_A": {"Zr–O": 2.119}, "mean_B_O_B_angles_degrees": {"in the plane": 148.6, "across the plane": 142.6}, "electronic_permittivity_r2scan": 4.27, "share_of_exact_exchange": 0.234, "orbitals_of_the_edges_r2scan": {"valence": {"O 2p": 0.991, "Zr 4p": 0.008}, "conduction": {"O 2p": 0.026, "Zr 4d": 0.974}}, "gap_eV": {"r²SCAN": 4.334, "HSE06": 5.393, "dielectric-dependent hybrid": 5.991, "that hybrid with spin–orbit coupling": 5.981}, "structure_before_relaxing_A": {"symbols": ["O", "O", "O", "O", "O", "O", "O", "O", "O", "O", "O", "O", "Zr", "Zr", "Zr", "Zr", "Ca", "Ca", "Ca", "Ca"], "cell": [[5.812, 0.0, 0.0], [0.0, 5.812, 0.0], [0.0, 0.0, 7.902687]], "positions": [[1.3077, 1.5983, -0.197567], [4.2137, 1.3077, 0.197567], [1.5983, 4.5043, -0.197567], [4.5043, 4.2137, 0.197567], [0.2906, 0.0, 1.975672], [2.6154, 2.906, 1.975672], [1.3077, 1.5983, 4.148911], [4.2137, 1.3077, 3.753776], [1.5983, 4.5043, 4.148911], [4.5043, 4.2137, 3.753776], [-0.2906, 0.0, 5.927015], [3.1966, 2.906, 5.927015], [0.0, 0.0, 0.0], [2.906, 2.906, 0.0], [0.0, 0.0, 3.951344], [2.906, 2.906, 3.951344], [2.906, 0.0, 1.975672], [0.0, 2.906, 1.975672], [2.906, 0.0, 5.927015], [0.0, 2.906, 5.927015]]}, "structure_after_relaxing_A": {"symbols": ["O", "O", "O", "O", "O", "O", "O", "O", "O", "O", "O", "O", "Zr", "Zr", "Zr", "Zr", "Ca", "Ca", "Ca", "Ca"], "cell": [[5.812, 0.0, 0.0], [0.0, 5.812, 0.0], [0.0, 0.0, 7.908353]], "positions": [[1.185682, 1.722142, 7.471528], [4.091682, 1.183858, 0.436825], [1.720318, 4.628142, 7.471528], [4.626318, 4.089858, 0.436825], [0.625932, 0.237284, 1.977088], [2.280068, 3.143284, 1.977088], [1.185682, 1.722142, 4.391001], [4.091682, 1.183858, 3.517352], [1.720318, 4.628142, 4.391001], [4.626318, 4.089858, 3.517352], [5.186068, -0.237284, 5.931265], [3.531932, 2.668716, 5.931265], [-0.0, 0.0, 0.0], [2.906, 2.906, 0.0], [0.0, 0.0, 3.954176], [2.906, 2.906, 3.954176], [2.96584, -0.257938, 1.977088], [-0.05984, 2.648062, 1.977088], [2.84616, 0.257938, 5.931265], [0.05984, 3.163938, 5.931265]]}}, {"material": "SrZrO₃", "is_an_ordered_model_of_an_alloy": false, "strains_along_the_cell_vectors_in_the_plane_percent": [0.0, 0.0], "principal_strains_in_the_plane_percent": [0.0, 0.0], "strain_along_the_growth_percent": -0.1, "mean_bonds_A": {"Zr–O": 2.1}, "mean_B_O_B_angles_degrees": {"in the plane": 156.2, "across the plane": 155.5}, "electronic_permittivity_r2scan": 4.25, "share_of_exact_exchange": 0.236, "orbitals_of_the_edges_r2scan": {"valence": {"O 2p": 0.979, "Sr 5s": 0.009}, "conduction": {"O 2p": 0.024, "Zr 4d": 0.976}}, "gap_eV": {"r²SCAN": 4.283, "HSE06": 5.302, "dielectric-dependent hybrid": 5.932, "that hybrid with spin–orbit coupling": 5.925}, "structure_before_relaxing_A": {"symbols": ["O", "O", "O", "O", "O", "O", "O", "O", "O", "O", "O", "O", "Zr", "Zr", "Zr", "Zr", "Sr", "Sr", "Sr", "Sr"], "cell": [[5.812, 0.0, 0.0], [0.0, 5.812, 0.0], [0.0, 0.0, 8.22]], "positions": [[1.3077, 1.5983, -0.205485], [4.2137, 1.3077, 0.205485], [1.5983, 4.5043, -0.205485], [4.5043, 4.2137, 0.205485], [0.290621, 0.0, 2.055], [2.615379, 2.906, 2.055], [1.3077, 1.5983, 4.315485], [4.2137, 1.3077, 3.904515], [1.5983, 4.5043, 4.315485], [4.5043, 4.2137, 3.904515], [-0.290621, 0.0, 6.165], [3.196621, 2.906, 6.165], [0.0, 0.0, 0.0], [2.906, 2.906, 0.0], [0.0, 0.0, 4.11], [2.906, 2.906, 4.11], [2.906, 0.0, 2.055], [0.0, 2.906, 2.055], [2.906, 0.0, 6.165], [0.0, 2.906, 6.165]]}, "structure_after_relaxing_A": {"symbols": ["O", "O", "O", "O", "O", "O", "O", "O", "O", "O", "O", "O", "Zr", "Zr", "Zr", "Zr", "Sr", "Sr", "Sr", "Sr"], "cell": [[5.812, 0.0, 0.0], [0.0, 5.812, 0.0], [0.0, 0.0, 8.211578]], "positions": [[1.249176, 1.657868, 7.889033], [4.155176, 1.248132, 0.322545], [1.656824, 4.563868, 7.889033], [4.562824, 4.154132, 0.322545], [0.433001, 0.10454, 2.052894], [2.472999, 3.01054, 2.052894], [1.249176, 1.657868, 4.428333], [4.155176, 1.248132, 3.783244], [1.656824, 4.563868, 4.428333], [4.562824, 4.154132, 3.783244], [5.378999, -0.10454, 6.158683], [3.339001, 2.80146, 6.158683], [0.0, 0.0, 0.0], [2.906, 2.906, 0.0], [0.0, 0.0, 4.105789], [2.906, 2.906, 4.105789], [2.941757, -0.168638, 2.052894], [-0.035757, 2.737362, 2.052894], [2.870243, 0.168638, 6.158683], [0.035757, 3.074638, 6.158683]]}}], "superlattice": {"thicknesses_A": {"CaZrO₃": 21.7, "SrZrO₃": 26.7}, "atoms_held": [1, 3, 6, 8, 11, 14, 17, 20, 23, 26, 29, 31, 34, 36, 39, 42, 45, 48, 51, 53, 56, 59, 63, 66, 70, 73, 76, 79, 82, 85, 89, 92, 95, 98, 102, 105, 108, 111, 115, 118], "structure_before_relaxing_A": {"symbols": ["O", "O", "O", "O", "O", "O", "O", "O", "O", "O", "O", "O", "O", "O", "O", "O", "O", "O", "O", "O", "O", "O", "O", "O", "O", "O", "O", "O", "O", "O", "O", "O", "O", "Zr", "Zr", "Zr", "Zr", "Zr", "Zr", "Zr", "Zr", "Zr", "Zr", "Zr", "Ca", "Ca", "Ca", "Ca", "Ca", "Ca", "Ca", "Ca", "Ca", "Ca", "Ca", "O", "O", "O", "O", "O", "O", "O", "O", "O", "O", "O", "O", "O", "O", "O", "O", "O", "O", "O", "O", "O", "O", "O", "O", "O", "O", "O", "O", "O", "O", "O", "O", "O", "O", "O", "O", "O", "O", "O", "Zr", "Zr", "Zr", "Zr", "Zr", "Zr", "Zr", "Zr", "Zr", "Zr", "Zr", "Zr", "Zr", "Sr", "Sr", "Sr", "Sr", "Sr", "Sr", "Sr", "Sr", "Sr", "Sr", "Sr", "Sr", "Sr"], "cell": [[5.812, 0.0, 0.0], [0.0, 5.812, 0.0], [0.0, 0.0, 48.435599]], "positions": [[1.185682, 1.722142, 47.998774], [1.185682, 1.722142, 7.471528], [1.185682, 1.722142, 15.379881], [4.091682, 1.183858, 8.345178], [4.091682, 1.183858, 16.253531], [1.720318, 4.628142, 47.998774], [1.720318, 4.628142, 7.471528], [1.720318, 4.628142, 15.379881], [4.626318, 4.089858, 8.345178], [4.626318, 4.089858, 16.253531], [0.625932, 0.237284, 1.977088], [0.625932, 0.237284, 9.885441], [0.625932, 0.237284, 17.793794], [2.280068, 3.143284, 1.977088], [2.280068, 3.143284, 9.885441], [2.280068, 3.143284, 17.793794], [1.185682, 1.722142, 4.391001], [1.185682, 1.722142, 12.299354], [1.185682, 1.722142, 20.207707], [4.091682, 1.183858, 3.517352], [4.091682, 1.183858, 11.425705], [4.091682, 1.183858, 19.334058], [1.720318, 4.628142, 4.391001], [1.720318, 4.628142, 12.299354], [1.720318, 4.628142, 20.207707], [4.626318, 4.089858, 3.517352], [4.626318, 4.089858, 11.425705], [4.626318, 4.089858, 19.334058], [5.186068, 5.574716, 5.931265], [5.186068, 5.574716, 13.839618], [3.531932, 2.668716, 5.931265], [3.531932, 2.668716, 13.839618], [3.531932, 2.668716, 21.747971], [0.0, 0.0, 0.0], [0.0, 0.0, 7.908353], [0.0, 0.0, 15.816706], [2.906, 2.906, 7.908353], [2.906, 2.906, 15.816706], [0.0, 0.0, 3.954176], [0.0, 0.0, 11.862529], [0.0, 0.0, 19.770882], [2.906, 2.906, 3.954176], [2.906, 2.906, 11.862529], [2.906, 2.906, 19.770882], [2.96584, 5.554062, 1.977088], [2.96584, 5.554062, 9.885441], [2.96584, 5.554062, 17.793794], [5.75216, 2.648062, 1.977088], [5.75216, 2.648062, 9.885441], [5.75216, 2.648062, 17.793794], [2.84616, 0.257938, 5.931265], [2.84616, 0.257938, 13.839618], [0.05984, 3.163938, 5.931265], [0.05984, 3.163938, 13.839618], [0.05984, 3.163938, 21.747971], [1.249176, 1.657868, 23.478321], [1.249176, 1.657868, 31.689899], [1.249176, 1.657868, 39.901477], [4.155176, 1.248132, 24.123411], [4.155176, 1.248132, 32.334989], [4.155176, 1.248132, 40.546567], [4.155176, 1.248132, 0.322545], [1.656824, 4.563868, 23.478321], [1.656824, 4.563868, 31.689899], [1.656824, 4.563868, 39.901477], [4.562824, 4.154132, 24.123411], [4.562824, 4.154132, 32.334989], [4.562824, 4.154132, 40.546567], [4.562824, 4.154132, 0.322545], [0.433001, 0.10454, 25.85376], [0.433001, 0.10454, 34.065338], [0.433001, 0.10454, 42.276916], [2.472999, 3.01054, 25.85376], [2.472999, 3.01054, 34.065338], [2.472999, 3.01054, 42.276916], [1.249176, 1.657868, 28.229199], [1.249176, 1.657868, 36.440777], [1.249176, 1.657868, 44.652355], [4.155176, 1.248132, 27.58411], [4.155176, 1.248132, 35.795688], [4.155176, 1.248132, 44.007266], [1.656824, 4.563868, 28.229199], [1.656824, 4.563868, 36.440777], [1.656824, 4.563868, 44.652355], [4.562824, 4.154132, 27.58411], [4.562824, 4.154132, 35.795688], [4.562824, 4.154132, 44.007266], [5.378999, 5.70746, 21.747971], [5.378999, 5.70746, 29.959549], [5.378999, 5.70746, 38.171127], [5.378999, 5.70746, 46.382705], [3.339001, 2.80146, 29.959549], [3.339001, 2.80146, 38.171127], [3.339001, 2.80146, 46.382705], [0.0, 0.0, 23.800866], [0.0, 0.0, 32.012444], [0.0, 0.0, 40.224022], [2.906, 2.906, 23.800866], [2.906, 2.906, 32.012444], [2.906, 2.906, 40.224022], [2.906, 2.906, 0.0], [0.0, 0.0, 27.906655], [0.0, 0.0, 36.118233], [0.0, 0.0, 44.329811], [2.906, 2.906, 27.906655], [2.906, 2.906, 36.118233], [2.906, 2.906, 44.329811], [2.941757, 5.643362, 25.85376], [2.941757, 5.643362, 34.065338], [2.941757, 5.643362, 42.276916], [5.776243, 2.737362, 25.85376], [5.776243, 2.737362, 34.065338], [5.776243, 2.737362, 42.276916], [2.870243, 0.168638, 21.747971], [2.870243, 0.168638, 29.959549], [2.870243, 0.168638, 38.171127], [2.870243, 0.168638, 46.382705], [0.035757, 3.074638, 29.959549], [0.035757, 3.074638, 38.171127], [0.035757, 3.074638, 46.382705]]}, "structure_after_relaxing_A": {"symbols": ["O", "O", "O", "O", "O", "O", "O", "O", "O", "O", "O", "O", "O", "O", "O", "O", "O", "O", "O", "O", "O", "O", "O", "O", "O", "O", "O", "O", "O", "O", "O", "O", "O", "Zr", "Zr", "Zr", "Zr", "Zr", "Zr", "Zr", "Zr", "Zr", "Zr", "Zr", "Ca", "Ca", "Ca", "Ca", "Ca", "Ca", "Ca", "Ca", "Ca", "Ca", "Ca", "O", "O", "O", "O", "O", "O", "O", "O", "O", "O", "O", "O", "O", "O", "O", "O", "O", "O", "O", "O", "O", "O", "O", "O", "O", "O", "O", "O", "O", "O", "O", "O", "O", "O", "O", "O", "O", "O", "O", "Zr", "Zr", "Zr", "Zr", "Zr", "Zr", "Zr", "Zr", "Zr", "Zr", "Zr", "Zr", "Zr", "Sr", "Sr", "Sr", "Sr", "Sr", "Sr", "Sr", "Sr", "Sr", "Sr", "Sr", "Sr", "Sr"], "cell": [[5.812, 0.0, 0.0], [0.0, 5.812, 0.0], [0.0, 0.0, 48.435599]], "positions": [[1.219298, 1.685446, 48.062808], [1.185682, 1.722142, 7.471528], [1.188874, 1.719073, 15.368177], [4.091682, 1.183858, 8.345178], [4.093515, 1.185264, 16.260374], [1.686323, 4.591446, 48.062747], [1.720318, 4.628142, 7.471528], [1.721388, 4.629459, 15.386318], [4.626318, 4.089858, 8.345178], [4.625043, 4.092737, 16.258488], [0.621553, 0.233775, 1.983806], [0.625932, 0.237284, 9.885441], [0.626535, 0.252849, 17.793862], [2.283889, 3.1399, 1.983793], [2.280068, 3.143284, 9.885441], [2.276079, 3.125955, 17.787994], [1.188641, 1.716575, 4.396393], [1.185682, 1.722142, 12.299354], [1.160762, 1.729445, 20.217505], [4.090865, 1.181787, 3.506684], [4.091682, 1.183858, 11.425705], [4.07487, 1.183907, 19.370181], [1.716696, 4.622418, 4.396574], [1.720318, 4.628142, 12.299354], [1.658858, 4.579839, 20.15198], [4.626385, 4.087972, 3.506438], [4.626318, 4.089858, 11.425705], [4.575471, 4.121745, 19.331286], [5.181283, 5.572535, 5.931747], [5.186068, 5.574716, 13.839618], [3.536453, 2.666608, 5.93169], [3.531932, 2.668716, 13.839618], [3.490666, 2.80383, 21.779192], [0.016869, -0.014897, 0.004631], [0.0, 0.0, 7.908353], [0.000571, 0.005821, 15.817172], [2.906, 2.906, 7.908353], [2.905155, 2.903959, 15.815911], [-0.002745, 0.00154, 3.955779], [0.0, 0.0, 11.862529], [-0.005292, -0.003053, 19.764905], [2.907833, 2.90758, 3.95585], [2.906, 2.906, 11.862529], [2.880922, 2.897886, 19.77142], [2.962989, 5.554963, 1.961906], [2.96584, 5.554062, 9.885441], [2.964272, 5.543418, 17.791334], [5.754666, 2.648955, 1.961843], [5.75216, 2.648062, 9.885441], [5.743976, 2.663549, 17.810863], [2.84249, 0.258524, 5.931093], [2.84616, 0.257938, 13.839618], [0.063424, 3.164556, 5.931046], [0.05984, 3.163938, 13.839618], [0.051023, 3.161598, 21.800573], [1.192522, 1.710009, 23.405936], [1.249176, 1.657868, 31.689899], [1.24867, 1.659796, 39.903357], [4.114956, 1.22855, 24.136098], [4.155176, 1.248132, 32.334989], [4.154331, 1.248906, 40.545624], [4.1157, 1.204574, 0.395095], [1.637138, 4.563201, 23.479999], [1.656824, 4.563868, 31.689899], [1.657196, 4.565799, 39.903341], [4.543846, 4.166147, 24.171941], [4.562824, 4.154132, 32.334989], [4.563503, 4.154923, 40.545646], [4.601966, 4.110569, 0.395024], [0.440224, 0.129422, 25.849927], [0.433001, 0.10454, 34.065338], [0.430255, 0.106275, 42.277967], [2.465872, 2.992824, 25.85156], [2.472999, 3.01054, 34.065338], [2.475456, 3.012289, 42.277942], [1.252119, 1.655483, 28.240249], [1.249176, 1.657868, 36.440777], [1.253321, 1.658806, 44.648724], [4.157541, 1.250268, 27.590128], [4.155176, 1.248132, 35.795688], [4.15758, 1.255517, 44.005543], [1.655663, 4.563345, 28.220565], [1.656824, 4.563868, 36.440777], [1.652265, 4.564783, 44.648786], [4.558929, 4.159077, 27.581197], [4.562824, 4.154132, 35.795688], [4.559998, 4.16156, 44.00556], [5.327992, 5.576009, 21.781708], [5.380596, 5.706067, 29.958817], [5.378999, 5.70746, 38.171127], [5.366296, 5.707416, 46.38854], [3.338577, 2.804877, 29.959416], [3.339001, 2.80146, 38.171127], [3.351263, 2.801392, 46.388543], [-0.018869, 0.01611, 23.801891], [0.0, 0.0, 32.012444], [-0.00062, 0.001675, 40.224541], [2.905883, 2.916073, 23.795878], [2.906, 2.906, 32.012444], [2.90649, 2.907674, 40.224532], [2.888519, 2.891137, 0.004614], [0.001206, 0.002632, 27.905666], [0.0, 0.0, 36.118233], [-0.00278, 0.006704, 44.332023], [2.904429, 2.901926, 27.905186], [2.906, 2.906, 36.118233], [2.908392, 2.912706, 44.332029], [2.940609, 5.632013, 25.871904], [2.941757, 5.643362, 34.065338], [2.939048, 5.648352, 42.276148], [5.77124, 2.744409, 25.851564], [5.776243, 2.737362, 34.065338], [5.778718, 2.742363, 42.276176], [2.858883, 0.19376, 21.80116], [2.870542, 0.166945, 29.959113], [2.870243, 0.168638, 38.171127], [2.866534, 0.181224, 46.366566], [0.034254, 3.074855, 29.96035], [0.035757, 3.074638, 38.171127], [0.039063, 3.087187, 46.36656]]}}, "run_times": ["r²SCAN relaxation of a strained layer in the DFT code, 4 runs (20 atoms): 34 to 83 s each on 16 vCPUs (AMD EPYC, Intel Xeon).", "r²SCAN bands and permittivity of a strained layer in the DFT code, 2 runs (20 atoms): 98 to 117 s each on 16 vCPUs (Intel Xeon).", "r²SCAN, HSE06, dielectric-dependent hybrid and spin–orbit levels of a strained layer in the DFT code, 2 runs (20 atoms): 142 to 235 s each on 16 vCPUs (AMD EPYC, Intel Xeon).", "r²SCAN relaxation of the superlattice (120 atoms): 201 s on 16 vCPUs (Intel Xeon)."]}